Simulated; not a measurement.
{"material": "CoP on ZnO(0001)", "family": "contacts to zinc oxide and gallium oxide", "design": {"semiconductor": "ZnO", "face": "(0001)", "contact": "CoP"}, "name": "CoP on ZnO(0001)", "semiconductor": "ZnO", "semiconductor_face": "(0001)", "contact": "CoP", "contact_structure": "relaxed from COD 9008928", "contact_space_group": "Pnma", "spin": "parallel moments", "terminating_element": null, "segregated_element": null, "method": "Periodic cells of alternating semiconductor and contact, each with two interfaces and its own orientation of the contact, which takes the strain. The learned potential PET-MAD chose each cell's endings and arrangement. Our DFT code then relaxed all but the semiconductor's middle in r²SCAN (PAW, 480 eV). A barrier joins r²SCAN's Fermi level to the bulk's HSE06 band edges through the electrostatic potential in that middle, with spin–orbit coupling in the valence edge. It is the named face's, and the interface energy is the mean of that face's and the opposite one's. The interface energy is against the bulk semiconductor and the strained contact, whose strain energy is the learned potential's, at the chemical potentials given, which are in the middle of any range that is left free, and against the pure element for any added atoms. That with no reservoir has each cell at the potentials that favour it least, of those that the two crystals allow. A relaxation has settled once its forces are under 0.12 eV/Å and the next step promises under 0.03 eV, or once they are under 0.35 eV/Å and two steps have gained under 0.03 eV.", "check_against_measurements": {"summary": "This method failed its comparison with measurements on such contacts. Against published electron barriers of 28 contacts on ZnO and β-Ga₂O₃, it was 0.57 eV off (root mean square), and 0.28 eV too low on average. The difference between two contacts was 0.75 eV off, which is worse than the 0.25 eV of predicting none, as it makes barriers vary with the metal far more than measured ones do. Compounds and interface energies are unchecked. That comparison came before the search was made to favour stoichiometric faces, and a rerun of most of its cases was still worse than predicting none. The calculated gaps of ZnO and β-Ga₂O₃ are only 2.50 and 4.19 eV, against a measured 3.35 (as quoted in Allen's thesis, University of Canterbury, 2008) and 4.88 (as quoted by Mock et al., Physical Review B 96, 245205, 2017), so hole barriers are probably too low. So these values are this method's, and aren't known to be a real contact's.", "properties": {}}, "notes": ["with one cell, the barrier is that of the arrangement found, and another search could give a different one", "on this polar face the barrier is rough, as the potential's slope in the semiconductor's middle is followed in a straight line to the face", "every interface is clean and at 0 K; the search lets the outer 3 to 4 Å of each crystal mix, which for a reactive metal can take up most or all of the contact, as that may be only 11 Å thick", "the search is short and can miss the lowest arrangement, and the barriers have no image lowering or band bending", "the k-mesh is shifted to leave out the zone's centre, so states at a band's very edge aren't sampled; a negative barrier means that the Fermi level lies in the band, and its size is rough", "VASP supplied the band edges' small steps from the k-mesh to the true extrema, and the spin–orbit shift", "in choosing the cells, any more or less O than a stoichiometric face has was priced at whichever end of the semiconductor's range of chemical potentials favours it least", "the learned potential has no spin; in r²SCAN the moments were set parallel and no other order was tried, though the real crystal may be antiferromagnetic or nonmagnetic", "the search could add or remove outer atoms, so the element that meets the contact needn't be the one that usually ends this face"], "caution": "Some of these results are doubtful; see the notes after them.", "electron_barrier_eV": 0.24, "hole_barrier_eV": 2.26, "hse06_band_gap_eV": 2.5, "interface_energy_J_per_m2": 1.09, "interface_energy_with_no_reservoir_J_per_m2": 1.09, "values_are": "means over the cells", "cells_without_a_result": 0, "barrier_standard_error_eV": 0.27, "barrier_standard_error_is": "from the 0.27 eV by which such a contact's cells usually scatter", "chemical_potentials_against_the_elements_eV": {"Zn": -1.64, "O": -1.64, "Co": -0.52, "P": -0.52}, "cells": [{"contact_face": "(100)", "contact_strains_percent": [1.2, -0.6], "area_angstrom2": 36.3, "formula": "Co20O36P20Zn36", "electron_barrier_eV": 0.24, "hole_barrier_eV": 2.26, "interface_energy_J_per_m2": 1.09, "rough_electron_barrier_at_the_opposite_face_eV": -0.09, "k_mesh": [6, 6, 1], "largest_force_eV_per_angstrom": 0.091, "relaxation_settled": true, "thickest_mixed_layer_angstrom": 0.0, "contact_atoms": 40, "contact_atoms_over_3.6_angstrom_from_the_semiconductors": 30, "structure_from_the_learned_potential": {"lattice_angstrom": [[6.478, 0.0, 0.0], [-3.239, 5.61, 0.0], [-0.026, -1.888, 36.811]], "species": ["Co", "Co", "Co", "Co", "P", "P", "P", "P", "Co", "Co", "Co", "Co", "O", "O", "O", "O", "Zn", "Zn", "Zn", "Zn", "O", "O", "O", "O", "Zn", "Zn", "Zn", "Zn", "O", "O", "O", "O", "Zn", "Zn", "Zn", "Zn", "O", "O", "O", "O", "Zn", "Zn", "Zn", "Zn", "O", "O", "O", "O", "Zn", "Zn", "Zn", "Zn", "O", "O", "O", "O", "Zn", "Zn", "Zn", "Zn", "O", "O", "O", "O", "Zn", "Zn", "Zn", "Zn", "O", "O", "O", "O", "Zn", "Zn", "Zn", "Zn", "O", "O", "O", "O", "Zn", "Zn", "Zn", "Zn", "P", "P", "P", "P", "Co", "Co", "Co", "Co", "P", "P", "P", "P", "Co", "Co", "Co", "Co", "P", "P", "P", "P", "Co", "Co", "Co", "Co", "P", "P", "P", "P"], "cartesian_positions_angstrom": [[-1.333, 2.96, -15.044], [0.286, 0.156, -15.044], [-0.15, 5.513, -15.027], [1.47, 2.709, -15.027], [3.29, 3.763, -13.848], [4.909, 0.958, -13.845], [0.006, 3.737, -13.409], [1.625, 0.933, -13.409], [3.117, 5.53, -12.627], [4.735, 2.727, -12.627], [1.796, 2.9, -12.58], [3.415, 0.095, -12.58], [3.228, 5.602, -10.738], [4.847, 2.798, -10.738], [1.636, 2.812, -10.696], [0.016, 5.617, -10.696], [0.004, 1.87, -10.149], [-1.616, 4.675, -10.149], [1.623, 4.674, -10.085], [3.243, 1.869, -10.085], [-1.618, 4.675, -8.181], [0.001, 1.87, -8.181], [1.621, 4.675, -8.135], [3.241, 1.87, -8.135], [-1.611, 2.809, -7.511], [-3.23, 5.614, -7.511], [-0.007, 5.605, -7.502], [1.612, 2.8, -7.502], [0.002, 0.002, -5.546], [4.86, 2.807, -5.546], [-0.002, 5.61, -5.538], [1.618, 2.805, -5.538], [1.62, 4.676, -4.899], [3.24, 1.871, -4.899], [-1.621, 4.674, -4.896], [-0.002, 1.869, -4.896], [1.619, 4.675, -2.929], [3.239, 1.87, -2.929], [-1.619, 4.675, -2.929], [0.0, 1.87, -2.929], [0.0, 0.0, -2.296], [4.858, 2.805, -2.296], [0.0, 5.61, -2.296], [1.619, 2.805, -2.296], [0.0, 0.0, -0.316], [4.858, 2.805, -0.316], [0.0, 5.61, -0.316], [1.619, 2.805, -0.316], [1.619, 4.675, 0.316], [3.239, 1.87, 0.316], [-1.619, 4.675, 0.316], [0.0, 1.87, 0.316], [1.619, 4.675, 2.296], [3.239, 1.87, 2.296], [-1.619, 4.675, 2.296], [0.0, 1.87, 2.296], [0.0, 0.0, 2.929], [4.858, 2.805, 2.929], [0.0, 5.61, 2.929], [1.619, 2.805, 2.929], [-0.003, -0.001, 4.909], [4.855, 2.804, 4.909], [0.001, 5.611, 4.916], [1.62, 2.806, 4.916], [1.62, 4.675, 5.534], [3.24, 1.87, 5.534], [-1.623, 4.673, 5.519], [-0.004, 1.868, 5.519], [-0.008, 1.865, 7.506], [-1.628, 4.67, 7.506], [3.244, 1.873, 7.528], [1.625, 4.678, 7.528], [1.605, 2.796, 8.101], [-0.014, 5.601, 8.101], [-1.608, 2.811, 8.137], [0.012, 0.006, 8.137], [1.583, 2.784, 10.088], [-0.036, 5.589, 10.088], [0.023, 0.015, 10.128], [-1.596, 2.82, 10.128], [1.614, 4.671, 10.663], [3.233, 1.866, 10.663], [-0.01, 1.865, 10.857], [-1.63, 4.67, 10.857], [1.643, 4.682, 12.979], [3.262, 1.877, 12.979], [-1.6, 4.678, 13.299], [0.019, 1.873, 13.299], [3.038, 3.619, 14.345], [4.657, 0.814, 14.345], [0.225, 3.861, 14.358], [1.845, 1.056, 14.358], [0.064, 0.031, 15.286], [-1.555, 2.836, 15.286], [1.666, 2.823, 15.904], [3.285, 0.018, 15.904], [-0.203, 3.615, 16.85], [1.416, 0.81, 16.85], [3.499, 3.881, 16.835], [5.119, 1.076, 16.835], [1.63, 4.673, 17.805], [3.25, 1.868, 17.805], [0.007, 1.865, 18.372], [-1.613, 4.669, 18.372], [0.261, 3.88, 19.321], [1.88, 1.075, 19.321], [3.038, 3.614, 19.314], [4.657, 0.809, 19.314], [0.046, 0.017, 20.32], [-1.574, 2.822, 20.321], [1.685, 2.831, 20.875], [3.304, 0.026, 20.875]]}, "structure_relaxed_in_r2scan": {"lattice_angstrom": [[6.478, 0.0, 0.0], [-3.239, 5.61, 0.0], [-0.002, -1.889, 36.856]], "species": ["Co", "Co", "Co", "Co", "P", "P", "P", "P", "Co", "Co", "Co", "Co", "O", "O", "O", "O", "Zn", "Zn", "Zn", "Zn", "O", "O", "O", "O", "Zn", "Zn", "Zn", "Zn", "O", "O", "O", "O", "Zn", "Zn", "Zn", "Zn", "O", "O", "O", "O", "Zn", "Zn", "Zn", "Zn", "O", "O", "O", "O", "Zn", "Zn", "Zn", "Zn", "O", "O", "O", "O", "Zn", "Zn", "Zn", "Zn", "O", "O", "O", "O", "Zn", "Zn", "Zn", "Zn", "O", "O", "O", "O", "Zn", "Zn", "Zn", "Zn", "O", "O", "O", "O", "Zn", "Zn", "Zn", "Zn", "P", "P", "P", "P", "Co", "Co", "Co", "Co", "P", "P", "P", "P", "Co", "Co", "Co", "Co", "P", "P", "P", "P", "Co", "Co", "Co", "Co", "P", "P", "P", "P"], "cartesian_positions_angstrom": [[-1.365, 2.967, -15.042], [0.254, 0.162, -15.042], [-0.176, 5.511, -15.058], [1.443, 2.706, -15.058], [3.288, 3.776, -13.862], [4.908, 0.971, -13.862], [-0.011, 3.749, -13.385], [1.608, 0.944, -13.385], [3.126, 5.534, -12.624], [4.746, 2.73, -12.624], [1.811, 2.915, -12.61], [3.43, 0.11, -12.61], [3.233, 5.596, -10.73], [4.852, 2.791, -10.73], [1.631, 2.811, -10.698], [0.012, 5.616, -10.698], [0.011, 1.865, -10.139], [-1.609, 4.67, -10.139], [1.617, 4.672, -10.09], [3.237, 1.867, -10.09], [-1.618, 4.672, -8.158], [0.002, 1.867, -8.158], [1.621, 4.674, -8.123], [3.241, 1.87, -8.123], [-1.611, 2.805, -7.508], [-3.23, 5.61, -7.508], [-0.004, 5.606, -7.501], [1.616, 2.801, -7.501], [0.0, 0.002, -5.538], [4.858, 2.806, -5.538], [-0.003, 5.61, -5.532], [1.616, 2.805, -5.532], [1.618, 4.677, -4.902], [3.238, 1.872, -4.902], [-1.622, 4.675, -4.899], [-0.003, 1.87, -4.899], [1.619, 4.675, -2.929], [3.239, 1.87, -2.929], [-1.619, 4.675, -2.929], [0.0, 1.87, -2.929], [0.0, 0.0, -2.296], [4.858, 2.805, -2.296], [0.0, 5.61, -2.296], [1.619, 2.805, -2.296], [0.0, 0.0, -0.316], [4.858, 2.805, -0.316], [0.0, 5.61, -0.316], [1.619, 2.805, -0.316], [1.619, 4.675, 0.316], [3.239, 1.87, 0.316], [-1.619, 4.675, 0.316], [0.0, 1.87, 0.316], [1.619, 4.675, 2.296], [3.239, 1.87, 2.296], [-1.619, 4.675, 2.296], [0.0, 1.87, 2.296], [0.0, 0.0, 2.929], [4.858, 2.805, 2.929], [0.0, 5.61, 2.929], [1.619, 2.805, 2.929], [-0.004, -0.001, 4.9], [4.855, 2.804, 4.9], [0.001, 5.612, 4.907], [1.62, 2.807, 4.907], [1.62, 4.677, 5.535], [3.239, 1.872, 5.535], [-1.624, 4.674, 5.518], [-0.004, 1.869, 5.518], [-0.006, 1.864, 7.491], [-1.626, 4.669, 7.491], [3.248, 1.873, 7.516], [1.629, 4.678, 7.516], [1.608, 2.795, 8.108], [-0.012, 5.6, 8.108], [-1.603, 2.811, 8.144], [0.017, 0.006, 8.144], [1.59, 2.786, 10.085], [-0.029, 5.591, 10.085], [0.028, 0.015, 10.124], [-1.592, 2.819, 10.124], [1.619, 4.673, 10.672], [3.238, 1.869, 10.672], [-0.003, 1.867, 10.861], [-1.623, 4.672, 10.861], [1.649, 4.673, 13.001], [3.268, 1.868, 13.001], [-1.61, 4.674, 13.323], [0.01, 1.87, 13.323], [3.038, 3.604, 14.35], [4.658, 0.799, 14.35], [0.232, 3.87, 14.392], [1.852, 1.065, 14.392], [0.071, 0.021, 15.293], [-1.548, 2.826, 15.293], [1.672, 2.819, 15.933], [3.291, 0.014, 15.933], [-0.211, 3.603, 16.863], [1.408, 0.798, 16.863], [3.488, 3.891, 16.854], [5.108, 1.086, 16.854], [1.635, 4.683, 17.839], [3.254, 1.878, 17.839], [-0.0, 1.872, 18.399], [-1.62, 4.677, 18.399], [0.255, 3.902, 19.346], [1.874, 1.097, 19.346], [3.034, 3.605, 19.36], [4.654, 0.8, 19.36], [0.037, 0.015, 20.358], [-1.582, 2.819, 20.358], [1.682, 2.834, 20.925], [3.301, 0.029, 20.925]]}}], "notes_on_the_results": {"notes": ["at electron barriers under 0.37 eV the Fermi level is inside r²SCAN's own conduction band, whose electrons may hold the barrier up"]}, "run_times": ["structure search with the learned potential PET-MAD, 2 runs (112 to 169 atoms): 640 to 724 s each on 16 vCPUs (AMD EPYC).", "r²SCAN relaxation in our DFT code (112 atoms): 270 s on 16 vCPUs (Intel Xeon).", "r²SCAN single point in our DFT code (112 atoms): 3,827 s on 16 vCPUs (Intel Xeon)."]}